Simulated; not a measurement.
{"formula": "Rb2PaPo3", "space_group": "C2/m", "property": "relaxed structure and formation energy", "method": {"name": "r²SCAN+rVV10", "program": "dft", "known_error": "On compounds of Pa to Cm in our tests, with or without rVV10, it missed over 50 measured formation enthalpies by 0.07 to 0.08 eV per atom and 147 volumes by 2.2% on average."}, "notes": ["A learned potential took the relaxation's first steps, and DFT finished it. No distortion of lower symmetry was looked for, except any that an order of spins or orbitals brings, so the crystal may be unstable against one.", "The values with spin–orbit coupling rest on a further run, with no atom moved and the spins started along c. All the others leave it out. With Pa to Cm we haven't tested the coupling's effect on the formation energy against measurement, and it can differ much between functionals and between programs.", "The hull is built from a list of measured and predicted phases of these elements, in the same method. Most of those were relaxed by a learned potential and then loosely by DFT, which in a few left the potential's cell as it was.", "In our tests the cohesive energies of Th to Cm missed by up to 1 eV per atom.", "Without spin–orbit coupling, which lowers free atoms of Tl, Pb, Bi and Po, the cohesive energy is too high.", "The density takes Po's mass number as 209.", "A label such as Rb1 counts that element's sites, in the structure's order.", "Our list of phases has no other structure of this formula, so none was compared.", "Nearly all the compounds of Po from which the hull is built are copies of like elements' compounds, so a missing competing phase is likelier than usual.", "Few compounds of Pa have been made, so a missing competing phase is likelier than usual.", "A partly filled 5f shell has several states in r²SCAN, and a calculation can end in one that is up to 0.1 eV per atom above the lowest, with another gap and another ranking of the magnetic orders.", "The moments on protactinium are the spins alone, without the orbital moment, which opposes the spin and is usually as large or larger. The real moments on protactinium, and their order, may be quite different, or they may vanish.", "With moments on an open 5f shell, the gap in r²SCAN+rVV10 was typically one to two thirds of HSE06's in our tests, both without spin–orbit coupling, which may narrow them.", "With spin–orbit coupling a gap in r²SCAN+rVV10 is usually too narrow, so it needn't be nearer the real one than the gap without.", "r²SCAN+rVV10 can choose the wrong magnetic order, or give one to a crystal that really has none."], "caution": "Some of these results are doubtful; see the notes after them.", "values": {"formation_energy_eV_per_atom": -1.0, "energy_above_hull_meV_per_atom": 0, "cohesive_energy_eV_per_atom": 3.64, "band_gap_eV": 0.96, "gap_is_direct": true, "least_direct_gap_eV": 0.96, "density_g_per_cm3": 6.59, "volume_Å3_per_atom": 43.2, "magnetic_order": "antiferromagnetic", "kind_of_order_is_decided_in_this_method": false, "net_moment_μB_per_formula_unit": 0.0, "formation_energy_with_spin_orbit_eV_per_atom": -0.921, "band_gap_with_spin_orbit_eV": 0.72, "dimensions_of_bonding": 3, "is_polar": false, "nearest_neighbours_Å": {"Pa–Po": 3.2, "Rb–Po": 3.54}, "neighbours": {"Rb1": "6 Po (2 at 3.54 and 4 at 3.84 Å) [octahedron, angles 77 to 103°]", "Rb2": "6 Po (2 at 3.56 and 4 at 3.61 Å) [octahedron, angles 83 to 97°]", "Rb3": "6 Po (2 at 3.61, 2 at 3.74 and 2 at 3.88 Å) and 1 Rb at 4.40 Å", "Pa": "6 Po (4 at 3.20 and 2 at 3.21 Å) [octahedron, angles 81 to 97°]", "Po1": "2 Pa at 3.20 Å (99° apart) and 4 Rb (1 at 3.54, 1 at 3.56 and 2 at 3.74 Å)", "Po2": "2 Pa at 3.20 and 3.21 Å (97° apart) and 4 Rb (2 at 3.61, 1 at 3.84 and 1 at 3.88 Å)"}, "lowest_mixture_of_other_formulas": [{"formula": "Rb2Pa2Po5", "space_group": "Cmce", "share_of_atoms": 0.75, "formation_energy_eV_per_atom": -0.901, "structure_is_by_analogy": true}, {"formula": "Rb2Po", "space_group": "Pnma", "share_of_atoms": 0.25, "formation_energy_eV_per_atom": -1.068, "structure_is_by_analogy": true}], "energy_above_that_mixture_meV_per_atom": -57}, "structure": {"cell": {"a": 8.378, "b": 14.491, "c": 8.991, "beta": 108.21}, "sites": [["Rb", "2a", 0, 0, 0], ["Rb", "2d", 0, 0.5, 0.5], ["Rb", "4g", 0, 0.3481, 0], ["Pa", "4h", 0, 0.1685, 0.5], ["Po", "4i", 0.1995, 0, 0.7063], ["Po", "8j", 0.2417, 0.1858, 0.2865]], "relaxed_in": "r²SCAN+rVV10", "before_relaxation": {"source": "a guess, made by putting other elements into another crystal's structure, with its cell estimated from like compounds, by learned potentials and a fit to DFT's volumes", "space_group": "C2/m", "cell": {"a": 8.452, "b": 14.627, "c": 9.262, "beta": 108.03}, "sites": [["Rb", "2a", 0, 0, 0], ["Rb", "2d", 0, 0.5, 0.5], ["Rb", "4g", 0, 0.3483, 0], ["Pa", "4h", 0, 0.1678, 0.5], ["Po", "4i", 0.1947, 0, 0.7034], ["Po", "8j", 0.2397, 0.1902, 0.2911]]}}, "notes_on_the_results": {"notes": ["The formation energy is relative to bcc Rb, tetragonal Pa and simple cubic Po.", "The relaxed crystal is itself among the listed phases, one built by analogy with a form of Rb₂UTe₃.", "Polonium and protactinium have no stable isotopes, so this crystal is radioactive.", "The band gap is direct, at the zone-boundary point k = (0.5, 0.5, −0.5). The valence bands are as high at the zone-boundary point k = (0, 1, 0), to within 0.01 eV. Here k is in the reciprocal axes of the conventional cell.", "Spin–orbit coupling changes the gap by at most a third, and on average narrows the direct gaps by under a third of the least one, so the bands are taken not to be inverted by it.", "Its orders lie further apart than couplings of spins could put them, mostly by their fillings of the 5f orbitals, so the order is in doubt."]}, "run_times": {"relaxation_and_ground_state": ["The learned potential PET-MAD, first guess at the structure, which DFT may not use (12 atoms): 10 s on 4 vCPUs (Intel Xeon).", "r²SCAN+rVV10 single point (12 atoms, 3×3×3 k-mesh, spin-polarised): 85 s on 4 vCPUs (AMD EPYC).", "r²SCAN+rVV10 single point, 14 runs (light settings): from 22 s (12 atoms, 84 k-points) to 4.8 min (24 atoms, 48 k-points, spin-polarised) on 16 vCPUs, summing to 21 min.", "r²SCAN+rVV10 relaxation, 5 runs (12 atoms, spin-polarised): from 3.4 min (84 k-points, 2 steps) to 12 min (36 k-points, 14 steps) on 16 vCPUs (Intel Xeon), summing to 32 min.", "r²SCAN+rVV10 single point with band energies, 3 runs (12 atoms, spin-polarised): from 95 s (3×3×3 k-mesh, bands at 12 k-points) to 4.2 min (84 k-points, bands at 99 k-points) on 16 vCPUs (Intel Xeon), summing to 8.4 min.", "r²SCAN+rVV10+SOC single point with band energies, 2 runs (12 atoms, 3×3×3 k-mesh): 8.6 min (bands at 12 k-points) and 26 min (with a search for the band edges over many further k-points) on 16 vCPUs (Intel Xeon).", "Together these used 26 vCPU-hours."]}}